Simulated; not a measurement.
{"formula": "W3MoSe8", "space_group": "P-6m2", "property": "Raman spectrum", "method": {"name": "harmonic modes at Γ, from force constants by displacements in r²SCAN+rVV10, and Born charges and Raman tensors by perturbation theory in r²SCAN, with Placzek's formula for a powder's areas at 532 nm and 300 K, off resonance", "program": "The DFT code, with our own scripts for the modes, their symmetries and their areas", "known_error": "In our tests on 40 insulators, half of 110 measured Raman lines were met within 1.4%, and nine in ten within 7%; the line of largest area was the one that is measured strongest in 8 of 10 crystals (whose spectra we took from memory), and no efficiency was set against a measured one."}, "notes": ["Strongest means of largest area. Widths aren't calculated, and a narrow line may stand taller.", "Only a few kinds of bond are examined in naming a mode's motion, so it may also stretch others.", "Polar modes are given at their transverse frequencies, with only the Raman area that is scattered within about 15 cm⁻¹ of those. Their longitudinal and oblique waves scatter at other frequencies, and are left out of the lines, the total and the shares.", "The values leave out spin–orbit coupling."], "caution": "Some of these results are doubtful; see the notes after them.", "structure": {"cell": {"a": 3.301, "c": 26.271}, "sites": [["W", "1a", 0, 0, 0], ["W", "2h", "1/3", "2/3", 0.2502], ["Mo", "1b", 0, 0, 0.5], ["Se", "2g", 0, 0, 0.1869], ["Se", "2g", 0, 0, 0.3136], ["Se", "2h", "1/3", "2/3", 0.0634], ["Se", "2h", "1/3", "2/3", 0.4369]], "relaxed_in": "r²SCAN+rVV10", "starting_structure": "an ordered model of a disordered alloy, made by putting other elements into a structure from the Materials Project or the Crystallography Open Database and relaxing it with the learned potential PET-OMat"}, "values": {"lines_allowed_by_symmetry": 16, "strongest_line_cm-1": 254, "strongest_line_percent_of_area": 60, "strongest_line_efficiency_1e-9_per_cm_per_sr": 2500, "total_efficiency_1e-9_per_cm_per_sr": 4200, "lines": [{"frequency_cm-1": 15, "symmetry": "E″", "area_percent_of_strongest": null, "kinetic_energy_and_motion": "W 54%, Se 46%"}, {"frequency_cm-1": 16, "symmetry": "E′", "area_percent_of_strongest": null, "kinetic_energy_and_motion": "Se 53%, W 32%, Mo 15%"}, {"frequency_cm-1": 23, "symmetry": "E′", "area_percent_of_strongest": null, "kinetic_energy_and_motion": "Se 52%, W 33%, Mo 15%"}, {"frequency_cm-1": 26, "symmetry": "A1′", "area_percent_of_strongest": null, "kinetic_energy_and_motion": "W 54%, Se 46%"}, {"frequency_cm-1": 169, "symmetry": "E″", "area_percent_of_strongest": "<1", "kinetic_energy_and_motion": "Se 100%"}, {"frequency_cm-1": 175, "symmetry": "E″", "area_percent_of_strongest": "<1", "kinetic_energy_and_motion": "Se 100%"}, {"frequency_cm-1": 175, "symmetry": "E′", "area_percent_of_strongest": "<1", "kinetic_energy_and_motion": "Se 100%"}, {"frequency_cm-1": 176, "symmetry": "E″", "area_percent_of_strongest": "<1", "kinetic_energy_and_motion": "Se 100%"}, {"frequency_cm-1": 245, "symmetry": "A1′", "area_percent_of_strongest": 20, "kinetic_energy_and_motion": "Se 100%; stretches Mo–Se"}, {"frequency_cm-1": 248, "symmetry": "E′", "area_percent_of_strongest": 24, "kinetic_energy_and_motion": "Se 54%, W 46%; stretches W–Se"}, {"frequency_cm-1": 248, "symmetry": "E″", "area_percent_of_strongest": "<1", "kinetic_energy_and_motion": "Se 54%, W 46%; stretches W–Se"}, {"frequency_cm-1": 248, "symmetry": "E′", "area_percent_of_strongest": 8, "kinetic_energy_and_motion": "Se 54%, W 46%; stretches W–Se"}, {"frequency_cm-1": 251, "symmetry": "A1′", "area_percent_of_strongest": 4, "kinetic_energy_and_motion": "Se 100%; stretches W–Se"}, {"frequency_cm-1": 254, "symmetry": "A1′", "area_percent_of_strongest": 100, "kinetic_energy_and_motion": "Se 100%; stretches W–Se"}, {"frequency_cm-1": 287, "symmetry": "E′", "area_percent_of_strongest": 10, "kinetic_energy_and_motion": "Mo 62%, Se 38%; stretches Mo–Se"}, {"frequency_cm-1": 309, "symmetry": "A1′", "area_percent_of_strongest": "<1", "kinetic_energy_and_motion": "Se 54%, W 46%; stretches W–Se"}], "optical_modes_by_where_symmetry_allows_them": {"Raman": "5A1′ + 5E″", "infrared": "6A2″", "Raman and infrared": "6E′"}, "mean_electronic_permittivity": 12.0}, "ground_state": {"method": "r²SCAN+rVV10", "program": "dft", "energy_above_hull_meV_per_atom": 1, "magnetic_order": "none"}, "notes_on_the_results": {"notes": ["Its lines under 50 cm⁻¹ aren't counted among the strongest, in the shares or in the efficiencies. They lie close to the laser's own line, and their areas go nearly as the inverse square of an unsure frequency. As calculated, and in percent of the strongest line above 50 cm⁻¹, those areas are under 1 at 15, under 1 at 16, 14 at 23 and under 1 at 26 cm⁻¹.", "In the vibration at 254 cm⁻¹, with the largest move of an atom taken as 0.1 Å, the first-order changes of length include +0.05 to +0.07 Å for W–Se (2.53 Å long).", "With a least direct gap of only 1.32 eV in r²SCAN+rVV10, the Raman strengths are rough, and in our test a gap of 1.2 eV gave ZnO the wrong strongest line. They grow fast as a gap narrows, so any error in the gap shows in them, and a laser of 2.33 eV that is near the real gap, or above it, gives other strengths, by resonance.", "The lowest frequency is too near zero to tell whether the crystal would distort, since for such a vibration a real one under 20 cm⁻¹ can't be told from an imaginary one.", "In its harmonic spectrum, by frozen waves, a mode at Γ or on the zone's boundary is too soft, beside the calculation's noise, to be sure of its frequency or that it's real.", "The remaining notes are on the crystal's structure and ground state.", "At its size, the gap in r²SCAN+rVV10 is typically 20 to 40% too narrow, by our tests, and can be under half the real one."]}, "run_times": {"this_property": ["r²SCAN+rVV10 finite-difference Γ-point phonons with their ground state (12 atoms, 200 k-points): 2.8 min on 16 vCPUs (AMD EPYC).", "r²SCAN DFPT permittivity and Born charges with their ground state (12 atoms, 200 k-points, further k-points of its own for the field's response): 48 s on 16 vCPUs (AMD EPYC).", "r²SCAN DFPT Raman tensors and χ⁽²⁾ with their ground state (12 atoms, 49 k-points, 392-point k-mesh for the density and further k-points of its own for the field's response): 4.7 min on 16 vCPUs (AMD EPYC).", "Together these used 2.2 vCPU-hours."]}}